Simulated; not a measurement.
{"subject": "A step of wet etching: the Si–C bond of Si(OH)₃–CF₃, attacked in water by F⁻, with 3 further water molecules", "context": "The cluster is a free molecule that stands for one site of a low-k film, as made or after a plasma, with no lattice to hold it. The etchant is met in ammonium fluoride and buffered HF. Clusters and etchants are crossed systematically, so this needn't be a workable etch, and one step's rate isn't a film's etch rate.", "cluster_smiles": "O[Si:1](O)(O)[C:2](F)(F)F", "etchant_smiles": "[F-:3]", "numbered_atoms": "1 is the centre, 2 leaves it, and 3 or an atom like it attacks. Protons on N, O, S and halogens are free to move, so the names are of the starting forms.", "total_charge": -1, "method": {"search": "A learned potential (OrbMol-v2), with a correction for the solvent that we fitted to DFT, searched at random for the complexes, intermediates and saddles, with protons passing directly or by way of the other molecules. It kept only paths on which the named etchant breaks the named bond, though a water may bind the centre too, and which leave the cluster's other bonds whole. So an attack by another of the molecules, on another bond or on a capping group may be faster. Most of that search ran on a quicker network that we taught to copy the potential, which then refined the lowest. All structures are closed shells, so no path by way of radicals, or of the solid's own electrons and holes, was searched.", "structures_and_vibrations": "B3LYP-D4 in PySCF, in a C-PCM continuum of water with SMD's radii (but at least 2 Å for metals), then converged the lowest candidates, followed each saddle downhill to both its ends by relaxations in short steps, and gave the vibrations, by differences of its forces. Its basis is def2-SVP on H to F, and def2-TZVP on heavier atoms without the main groups' f functions, with diffuse functions on N, chalcogens and halogens. Every structure, vibration and energy here is from DFT or beyond. ", "energies": "Final energies are single points by PySCF, in the def2-TZVPD basis with density fitting, in SMD's continuum of water at 25 °C, with SMD18's radii for Br and I and at least 2 Å for each metal. Elements past Kr have def2's scalar-relativistic core potentials, and there is no other relativity, no spin–orbit coupling and no counterpoise correction. The second continuum is C-PCM, with 1.2 times the van der Waals radii (1.32 Å for H, and at least 2.4 Å for metals) and no surface tensions. The values in a vacuum are on the same structures. There most ions with two or more negative charges don't bind their last electrons, which only the basis holds in. CCSD(T) is a composite estimate of its basis limit in a vacuum, with ωB97M-V's solvation energy added: Hartree–Fock in quadruple zeta, MP2's correlation extrapolated from triple and quadruple zeta (both by PySCF), and Psi4's DLPNO-CCSD(T) less its local MP2 in triple zeta, with its normal cut-offs, but for a tight one on pairs and looser ones on triples. The bases are jun-cc-pV(n+d)Z for H, B to F and Al to Cl, cc-pwCVnZ for the d block, and aug-cc-pwCVnZ less its highest diffuse shell for the heavier p block, with core potentials from Cu on. The d block's outer cores and the heavier p block's d shells are correlated, and other cores are frozen. On 14 small reactions of ours, the local approximation was 0.014 eV (0.6% of their mean size) from canonical CCSD(T) on average, and at most 0.04 eV (3%), and bound every complex a little too weakly.", "charges_and_bond_orders": "Charges, Wiberg's bond orders (both in intrinsic atomic orbitals) and frontier levels are ωB97M-V's in SMD. Atoms are numbered by their lines in that point's own structure, and angles are in degrees.", "free_energies": "A free energy adds to each method's energy the zero-point and thermal terms of a rigid rotor and harmonic oscillator, with Grimme's free-rotor entropy for soft modes, at 1 mol/L. Each state is the lowest arrangement that was found for it, with no symmetry number or entropy of conformers, so values are for one bond. Changes of conformer and of hydrogen bonds, the moves of protons away from an intermediate's centre or within the reactants' and products' complexes, and a metal's uptake of water are all taken to be fast.", "barriers_and_rates": "The barrier is the largest rise in free energy along the path, from the separate reactants, their complex, or any intermediate that is reached before that rise's top. B3LYP-D4, with estimated thermal terms, judges which minima off the path are so reached. But where such a minimum seemed deep enough to raise the barrier, and its way in lay within about 30 kJ/mol of that top, ωB97M-V at 25 °C settles it for all methods. Every method's barrier is along the path that is lowest by ωB97M-V, which needn't be its own lowest. Rates are Eyring's, with no tunnelling or recrossing. The continuum is that of pure water at 25 °C at every temperature, which is a rough stand-in for a hot or concentrated bath, and its own entropy is counted in the energy. Bringing molecules together costs a gas's entropy here, so a barrier from the separate reactants probably grows too fast with temperature, by roughly 15 kJ/mol in 100 K, and these rates give no reliable activation energy."}, "known_errors": "These calculations missed their check against measurements, in every method. On 31 measured rates of molecules in water, ωB97M-V's barriers are 13 kJ/mol (17%) off on average, which is over a hundredfold in rate. It orders 49 of 53 clearly different pairs of molecules' rates rightly, but its differences are about as far off as the measured ones are large. Against 19 etch rates of Si, Ge and their compounds, each taken as one site's barrier, it's 27 kJ/mol (30%) off, and orders only 16 of 21 clear pairs rightly, so it doesn't predict selectivities. Its 22 activation energies are 30 kJ/mol (51%) too low on average. No molecule tested an oxidation, fluoride's attack on Si, or any bond of Si or Ge but Si–O, and nothing tested HfO₂, ZrO₂, a low-k film or any III–V compound but AlN. In our own tests, three new searches in place of the one, with an earlier and less thorough way of following them up, moved 102 barriers by 4 kJ/mol (6%) on average, 13 of them by over 10, and by at most 26. Converging and vibrating the structures again in a triple-zeta basis on every atom moved 21 smaller cases' barriers by 1.2 kJ/mol (1.4%) on average, and by at most 4. The forces leave out the grid's response. Adding it, on a finer grid, moved 34 structures' free energies by 0.3 kJ/mol on average (0.4% of a typical barrier), and by at most 3.", "separate_reactants": {"about": "The zero of every level is the cluster alone at 1 mol/L, and the etchant together with its waters at 1 mol/L, each in the continuum.", "cluster": {"centre": "Si2", "centre's_charge": 1.83, "centre's_neighbours": [{"atoms": "Si2–C5", "group": "C(F)(F)(F), which leaves", "length_ang": 1.929, "bond_order": 0.67, "charge": 0.56}, {"atoms": "Si2–O1", "group": "OH", "length_ang": 1.621, "bond_order": 0.77, "charge": -0.91, "hydrogen_bonds_accepted": 0, "angle_from_the_leaving_atom": 109}, {"atoms": "Si2–O3", "group": "OH", "length_ang": 1.624, "bond_order": 0.77, "charge": -0.91, "hydrogen_bonds_accepted": 0, "angle_from_the_leaving_atom": 108}, {"atoms": "Si2–O4", "group": "OH", "length_ang": 1.619, "bond_order": 0.79, "charge": -0.9, "hydrogen_bonds_accepted": 0, "angle_from_the_leaving_atom": 102}], "highest_filled_eV": -11.665, "lowest_empty_eV": 0.668, "imaginary_modes_counted_as_real_per_cm": ["15i"]}, "etchant_with_its_waters": {"molecules": "F⁻ + 3 H₂O", "highest_filled_eV": -11.043, "imaginary_modes_counted_as_real_per_cm": ["44i"]}}, "mechanism": "associative: the centre takes a new group, and the bond breaks afterwards", "lowest_path_found": [{"point": "the reactants' complex", "molecules": "SiCH₃O₃F₃ + F⁻ + 3 H₂O", "free_energy_at_25_C_kJ_per_mol": {"ωB97M-V": 4.5, "PBE0-D3(BJ)": -1.5, "r²SCAN-D4": -6.1, "LC-ωPBE-D3(BJ)": 8.5, "ωB97M-V in C-PCM": -5.6}, "energy_without_thermal_terms_by_ωB97M-V_kJ_per_mol": -72.9, "centre": "Si2", "centre's_charge": 1.78, "centre's_neighbours": [{"atoms": "Si2–C5", "group": "C(F)(F)(F), which leaves", "length_ang": 1.932, "bond_order": 0.67, "charge": 0.56}, {"atoms": "Si2–O1", "group": "OH", "length_ang": 1.625, "bond_order": 0.78, "charge": -0.94, "hydrogen_bonds_accepted": 0, "angle_from_the_leaving_atom": 108}, {"atoms": "Si2–O3", "group": "OH", "length_ang": 1.622, "bond_order": 0.79, "charge": -0.94, "hydrogen_bonds_accepted": 0, "angle_from_the_leaving_atom": 102}, {"atoms": "Si2–O4", "group": "OH", "length_ang": 1.617, "bond_order": 0.81, "charge": -0.95, "hydrogen_bonds_accepted": 0, "angle_from_the_leaving_atom": 105}]}, {"point": "saddle 1", "what": "Between the two ends of its descents, Si2–F9 forms.", "unstable_mode_per_cm": "164i", "that_mode_mostly_changes": ["Si2–F9"], "free_energy_at_25_C_kJ_per_mol": {"ωB97M-V": 12.6, "PBE0-D3(BJ)": 19.8, "r²SCAN-D4": 8.5, "LC-ωPBE-D3(BJ)": 23.9, "ωB97M-V in C-PCM": 6.6}, "energy_without_thermal_terms_by_ωB97M-V_kJ_per_mol": -67.0, "centre": "Si2", "centre's_charge": 1.75, "centre's_neighbours": [{"atoms": "Si2–C5", "group": "C(F)(F)(F), which leaves", "length_ang": 1.953, "bond_order": 0.65, "charge": 0.56}, {"atoms": "Si2–O1", "group": "OH", "length_ang": 1.637, "bond_order": 0.76, "charge": -0.93, "hydrogen_bonds_accepted": 0, "angle_from_the_leaving_atom": 96}, {"atoms": "Si2–O3", "group": "OH", "length_ang": 1.637, "bond_order": 0.76, "charge": -0.93, "hydrogen_bonds_accepted": 0, "angle_from_the_leaving_atom": 96}, {"atoms": "Si2–O4", "group": "OH", "length_ang": 1.637, "bond_order": 0.76, "charge": -0.93, "hydrogen_bonds_accepted": 0, "angle_from_the_leaving_atom": 96}, {"atoms": "Si2–F9", "group": "F", "length_ang": 2.301, "bond_order": 0.18, "charge": -0.64, "hydrogen_bonds_accepted": 3, "angle_from_the_leaving_atom": 180}]}, {"point": "intermediate 1", "what": "an adduct", "molecules": "SiCH₃O₃F₄⁻ + 3 H₂O", "free_energy_at_25_C_kJ_per_mol": {"ωB97M-V": -24.2, "PBE0-D3(BJ)": -13.8, "r²SCAN-D4": -22.4, "LC-ωPBE-D3(BJ)": -12.5, "ωB97M-V in C-PCM": -27.8}, "energy_without_thermal_terms_by_ωB97M-V_kJ_per_mol": -103.7, "centre": "Si2", "centre's_charge": 1.79, "centre's_neighbours": [{"atoms": "Si2–C5", "group": "C(F)(F)(F), which leaves", "length_ang": 1.997, "bond_order": 0.59, "charge": 0.54}, {"atoms": "Si2–O1", "group": "OH", "length_ang": 1.687, "bond_order": 0.66, "charge": -0.89, "hydrogen_bonds_accepted": 1, "angle_from_the_leaving_atom": 89}, {"atoms": "Si2–O3", "group": "OH", "length_ang": 1.677, "bond_order": 0.69, "charge": -0.93, "hydrogen_bonds_accepted": 0, "angle_from_the_leaving_atom": 88}, {"atoms": "Si2–O4", "group": "OH", "length_ang": 1.686, "bond_order": 0.66, "charge": -0.9, "hydrogen_bonds_accepted": 1, "angle_from_the_leaving_atom": 88}, {"atoms": "Si2–F9", "group": "F", "length_ang": 1.728, "bond_order": 0.49, "charge": -0.66, "hydrogen_bonds_accepted": 0, "angle_from_the_leaving_atom": 180}]}, {"point": "saddle 2", "what": "Between the two ends of its descents, Si2–C5 breaks and H14 moves from O3 to C5.", "unstable_mode_per_cm": "120i", "that_mode_mostly_changes": ["C5–H14", "Si2–C5"], "free_energy_at_25_C_kJ_per_mol": {"ωB97M-V": 43.4, "PBE0-D3(BJ)": 56.3, "r²SCAN-D4": 45.4, "LC-ωPBE-D3(BJ)": 67.0, "ωB97M-V in C-PCM": 33.6}, "energy_without_thermal_terms_by_ωB97M-V_kJ_per_mol": -30.9, "centre": "Si2", "centre's_charge": 1.95, "centre's_neighbours": [{"atoms": "Si2–C5", "group": "C(F)(F)(F), which leaves", "length_ang": 2.942, "bond_order": 0.13, "charge": 0.35}, {"atoms": "Si2–O1", "group": "OH", "length_ang": 1.617, "bond_order": 0.79, "charge": -0.94, "hydrogen_bonds_accepted": 0, "angle_from_the_leaving_atom": 86}, {"atoms": "Si2–O3", "group": "OH", "length_ang": 1.638, "bond_order": 0.74, "charge": -0.92, "hydrogen_bonds_accepted": 0, "angle_from_the_leaving_atom": 76}, {"atoms": "Si2–O4", "group": "OH", "length_ang": 1.645, "bond_order": 0.71, "charge": -0.89, "hydrogen_bonds_accepted": 1, "angle_from_the_leaving_atom": 76}, {"atoms": "Si2–F9", "group": "F", "length_ang": 1.624, "bond_order": 0.59, "charge": -0.61, "hydrogen_bonds_accepted": 0, "angle_from_the_leaving_atom": 171}], "other_changing_bonds": [{"atoms": "C5–H14", "length_ang": 2.281, "bond_order": 0.04}]}, {"point": "the products' complex", "molecules": "SiH₂O₃F⁻ + CHF₃ + 3 H₂O", "free_energy_at_25_C_kJ_per_mol": {"ωB97M-V": -87.0, "PBE0-D3(BJ)": -86.2, "r²SCAN-D4": -94.1, "LC-ωPBE-D3(BJ)": -78.5, "ωB97M-V in C-PCM": -87.9}, "energy_without_thermal_terms_by_ωB97M-V_kJ_per_mol": -162.5, "centre": "Si2", "centre's_charge": 1.93, "centre's_neighbours": [{"atoms": "Si2–C5", "group": "CH(F)(F)(F), which leaves", "length_ang": 3.828, "bond_order": 0, "charge": 0.83}, {"atoms": "Si2–O1", "group": "OH", "length_ang": 1.653, "bond_order": 0.71, "charge": -0.93, "hydrogen_bonds_accepted": 0}, {"atoms": "Si2–O3", "group": "O", "length_ang": 1.577, "bond_order": 0.98, "charge": -1.09, "hydrogen_bonds_accepted": 2}, {"atoms": "Si2–O4", "group": "OH", "length_ang": 1.64, "bond_order": 0.74, "charge": -0.96, "hydrogen_bonds_accepted": 0}, {"atoms": "Si2–F9", "group": "F", "length_ang": 1.633, "bond_order": 0.58, "charge": -0.61, "hydrogen_bonds_accepted": 0}]}], "barrier": {"at_25_C_kJ_per_mol": {"ωB97M-V": 67.6, "PBE0-D3(BJ)": 70.1, "r²SCAN-D4": 67.8, "LC-ωPBE-D3(BJ)": 79.5, "ωB97M-V in C-PCM": 61.4}, "range_over_the_methods_kJ_per_mol": 18.1, "that_range_as_percent_of_ωB97M-V's_barrier": 27, "by_ωB97M-V_it_runs": "from intermediate 1 to saddle 2", "its_parts_by_ωB97M-V_kJ_per_mol": {"energy_in_a_vacuum": 50.0, "the_continuum": 22.8, "zero_point_energy": -5.8, "thermal_enthalpy": -0.7, "minus_T_times_entropy": 1.4}, "the_same_rise_by_the_structures'_B3LYP-D4_kJ_per_mol": 65.9}, "rates": [{"celsius": 25, "barrier_by_ωB97M-V_kJ_per_mol": 67.6, "log10_of_the_rate_per_second_with_1_mol_per_L_of_etchant": {"ωB97M-V": 1.0, "PBE0-D3(BJ)": 0.5, "r²SCAN-D4": 0.9, "LC-ωPBE-D3(BJ)": -1.1, "ωB97M-V in C-PCM": 2.0}, "log10_of_the_dilute_rate_constant_from_the_separate_reactants_by_ωB97M-V_L_per_mol_s": 5.2}, {"celsius": 80, "barrier_by_ωB97M-V_kJ_per_mol": 68.1, "log10_of_the_rate_per_second_with_1_mol_per_L_of_etchant": {"ωB97M-V": 2.8, "PBE0-D3(BJ)": 2.4, "r²SCAN-D4": 2.8, "LC-ωPBE-D3(BJ)": 1.0, "ωB97M-V in C-PCM": 3.7}}], "net_reaction": {"about": "That bond's reaction with the neutral reagent, between separate molecules in the continuum with no explicit water, each at 1 mol/L but for water, which is pure. Against eight measured equilibria, ωB97M-V's net reactions are 28 kJ/mol (109%) too favourable for the four in which HF replaces a borate's OH, and 6 (47%) off on average for the rest. Against the NBS tables (Wagman et al., J. Phys. Chem. Ref. Data 11, Suppl. 2, 1982), ωB97M-V in SMD hydrates a lone HF 14 kJ/mol (43%) too weakly, and a water 4 kJ/mol (16%) too strongly, which by itself makes the side with HF too high.", "smiles": "F + O[Si](O)(O)C(F)(F)F >> FC(F)F + O[Si](O)(O)F", "free_energy_at_25_C_kJ_per_mol": {"ωB97M-V": -169.1, "PBE0-D3(BJ)": -167.1, "r²SCAN-D4": -172.7, "LC-ωPBE-D3(BJ)": -167.4, "CCSD(T)": -173.7, "ωB97M-V in C-PCM": -168.3}, "energy_without_thermal_terms_by_ωB97M-V_kJ_per_mol": -169.1}, "other_saddles_or_held_points": {"about": "These are the structures' own B3LYP-D4 energies, with no thermal terms, above the reactants' complex. None is on the paths above.", "list": [{"between": ["the products' complex", "an intermediate with the bond broken and a new group on the centre"], "is_a_saddle": true, "energy_kJ_per_mol": 58.7, "changing_bonds_ang": ["C–H 1.52", "O–H 1.13"]}, {"between": ["intermediate 1", "an intermediate with the bond broken and a new group on the centre"], "is_a_saddle": true, "energy_kJ_per_mol": 87.4, "changing_bonds_ang": ["Si–C 3.19"]}]}, "starts_in_the_search": 8129, "series": ["Si(OH)₃ bound to an organic group, in which what changes is the group that leaves", "Si(OH)₃–CF₃ with each etchant"], "structures_ang": {"the separate cluster": ["O 1.737 0.547 -0.503", "Si 0.189 0.485 -0.024", "O -0.746 1.126 -1.187", "O 0.021 1.094 1.466", "C -0.323 -1.358 0.226", "F -0.157 -2.086 -0.911", "F 0.399 -1.987 1.188", "F -1.629 -1.496 0.579", "H 1.983 0.428 -1.434", "H -1.704 1.227 -1.068", "H 0.230 2.020 1.668"], "the reactants' complex": ["O -0.043 -1.576 -0.357", "Si -0.912 -0.612 0.621", "O -0.253 -0.515 2.100", "O -1.316 0.799 -0.056", "C -2.591 -1.496 0.980", "F -2.441 -2.686 1.628", "F -3.286 -1.779 -0.157", "F -3.431 -0.754 1.755", "F 0.201 1.715 -1.819", "O 2.112 0.689 2.125", "O 2.330 1.839 -0.325", "O 0.422 -0.666 -2.812", "H 0.097 -1.313 -1.313", "H 0.650 -0.084 2.170", "H -0.726 1.209 -0.781", "H 2.198 1.111 1.229", "H 1.519 1.821 -0.907", "H 2.841 0.052 2.176", "H 0.345 0.295 -2.550", "H 2.577 2.773 -0.259", "H -0.295 -0.820 -3.446"], "saddle 1": ["O 0.123 -1.218 -1.480", "Si -0.882 -0.310 -0.559", "O -1.032 1.286 -0.892", "O -1.307 -0.854 0.925", "C -2.527 -0.860 -1.457", "F -2.755 -2.208 -1.404", "F -2.553 -0.547 -2.789", "F -3.655 -0.288 -0.935", "F 1.058 0.337 0.495", "O 0.619 -0.509 2.911", "O 2.831 -1.000 -0.853", "O 1.052 2.892 0.025", "H 1.094 -1.215 -1.322", "H -0.354 1.931 -0.588", "H -0.697 -0.760 1.691", "H 0.982 -0.084 2.095", "H 3.164 -1.757 -0.347", "H 0.416 0.224 3.512", "H 1.247 1.978 0.349", "H 2.349 -0.439 -0.196", "H 0.829 3.403 0.818"], "intermediate 1": ["O 0.228 0.563 -1.403", "Si 0.449 1.679 -0.157", "O -0.166 3.232 -0.308", "O 1.182 1.179 1.276", "C -1.308 1.120 0.610", "F -1.682 1.845 1.717", "F -2.368 1.250 -0.257", "F -1.367 -0.187 1.025", "F 1.972 2.162 -0.815", "O 1.481 -1.584 1.919", "O -0.129 -3.242 0.328", "O -1.130 -1.777 -1.765", "H 0.948 0.538 -2.050", "H 0.455 3.874 -0.682", "H 2.130 1.374 1.322", "H 1.292 -0.657 1.668", "H 0.913 -2.134 1.335", "H -0.497 -2.747 -0.447", "H 0.376 -3.973 -0.057", "H -0.700 -0.898 -1.622", "H -2.077 -1.617 -1.636"], "saddle 2": ["O -0.402 0.945 -1.776", "Si -1.687 0.675 -0.833", "O -2.906 -0.191 -1.501", "O -1.356 0.413 0.758", "C -0.753 -2.114 -0.729", "F -0.286 -2.180 0.628", "F 0.419 -2.481 -1.422", "F -1.497 -3.299 -0.806", "F -2.402 2.130 -0.741", "O 1.990 -0.048 -1.255", "O 0.428 2.104 2.058", "O 2.708 0.834 1.226", "H 0.496 0.556 -1.561", "H -2.616 -1.117 -1.588", "H -0.989 -0.464 0.972", "H 1.794 -0.998 -1.205", "H 2.264 0.217 -0.339", "H -0.272 1.541 1.658", "H 0.259 2.078 3.012", "H 1.904 1.280 1.594", "H 2.907 0.119 1.850"], "the products' complex": ["O 1.555 0.594 2.470", "Si 0.175 0.961 1.637", "O 0.358 1.244 0.097", "O -0.939 -0.184 2.012", "C 0.684 -1.852 -0.909", "F -0.416 -2.560 -1.226", "F 1.148 -2.324 0.265", "F 1.617 -2.104 -1.847", "F -0.283 2.306 2.441", "O 2.737 0.958 -1.049", "O -2.862 -0.651 0.153", "O -1.562 0.908 -1.648", "H 2.079 -0.151 2.142", "H 0.467 -0.777 -0.836", "H 3.231 1.771 -0.869", "H 1.852 1.093 -0.601", "H -1.666 -0.353 1.357", "H -2.485 -0.101 -0.584", "H -3.708 -0.234 0.375", "H -1.182 0.394 -2.376", "H -0.800 1.060 -1.002"]}, "run_times": ["search by a learned potential (OrbMol-v2) plus a model of solvation, 3 runs (10 to 21 atoms): 41 to 1,399 s each on 16 vCPUs (AMD EPYC, Intel Xeon).", "convergence of saddles, with the descents to their ends, by B3LYP-D4 in C-PCM water, in PySCF, 4 runs (21 atoms): 418 to 586 s each on 8 vCPUs (AMD EPYC).", "relaxation of the lowest candidates by B3LYP-D4 in C-PCM water, in PySCF, 3 runs (21 atoms): 281 to 463 s each on 8 vCPUs (AMD EPYC).", "vibrations by B3LYP-D4 in C-PCM water, in PySCF, 5 runs (21 atoms): 388 to 696 s each on 16 vCPUs (AMD EPYC, Intel Xeon).", "def2-TZVPD single points in PySCF, in four functionals in SMD water, and in ωB97M-V also in C-PCM and a vacuum, 11 runs (2 to 21 atoms): 11 to 1,180 s each on 4 vCPUs (AMD EPYC, Intel Xeon).", "relaxation of the lowest candidates by B3LYP-D4 in C-PCM water, in PySCF, 5 runs (2 to 11 atoms): 12 to 149 s each on 4 vCPUs (AMD EPYC, Intel Xeon).", "vibrations by B3LYP-D4 in C-PCM water, in PySCF, 5 runs (2 to 11 atoms): 7 to 277 s each on 4 vCPUs (AMD EPYC, Intel Xeon).", "search by a learned potential (OrbMol-v2) plus a model of solvation, 3 runs (2 to 8 atoms): 11 to 142 s each on 4 vCPUs (AMD EPYC)."]}